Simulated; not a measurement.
{"formula": "Co4BP3", "space_group": "Pm", "property": "electric field gradients and quadrupole couplings", "method": {"name": "r²SCAN", "program": "dft", "known_error": "In our tests on 74 crystals, 83 quadrupole couplings of various elements lay typically 10% from the measured ones, and within 25% four times in five, though small ones can be far off."}, "notes": ["The gradients are for atoms at rest. Vzz is the tensor's principal value of largest size. A coupling is the size of eQVzz/h, for the isotope's tabulated quadrupole moment Q (Stone, IAEA, INDC(NDS)-0833, 2021). A site's number counts its element's sites in the structure's order.", "The remaining notes are on the crystal's structure and ground state.", "r²SCAN puts the magnetic metals Cr, Fe and Co too low in energy beside many of their compounds, so one that has been made can seem unstable, most of all where that element is among its competing phases."], "caution": "Some of these results are doubtful; see the notes after them.", "structure": {"cell": {"a": 4.873, "b": 3.117, "c": 5.492, "beta": 90.39}, "sites": [["Co", "1a", 0, 0, 0], ["Co", "1a", 0.4953, 0, 0.8911], ["Co", "1b", -0.0019, 0.5, 0.3919], ["Co", "1b", 0.4908, 0.5, 0.4853], ["B", "1a", 0.3042, 0, 0.264], ["P", "1a", 0.8027, 0, 0.61], ["P", "1b", 0.1823, 0.5, 0.77], ["P", "1b", 0.6631, 0.5, 0.1251]], "relaxed_in": "r²SCAN", "starting_structure": "a calculated one from the Open Quantum Materials Database"}, "values": {"sites": {"Co1": {"Vzz_1e21_V_per_m2": -2.3, "asymmetry": 0.35, "isotope": "59Co", "quadrupole_coupling_size_MHz": 23.4, "highest_NQR_line_MHz": 4.94}, "Co2": {"Vzz_1e21_V_per_m2": -1.71, "asymmetry": 0.66, "isotope": "59Co", "quadrupole_coupling_size_MHz": 17.3, "highest_NQR_line_MHz": 3.54}, "Co3": {"Vzz_1e21_V_per_m2": 0.72, "asymmetry": 0.88, "isotope": "59Co", "quadrupole_coupling_size_MHz": 7.32, "highest_NQR_line_MHz": 1.44}, "Co4": {"Vzz_1e21_V_per_m2": 1.52, "asymmetry": 0.57, "isotope": "59Co", "quadrupole_coupling_size_MHz": 15.5, "highest_NQR_line_MHz": 3.2}, "B": {"Vzz_1e21_V_per_m2": -0.92, "asymmetry": 0.67, "Vzz_axis": "towards a neighbouring Co", "isotope": "11B", "quadrupole_coupling_size_MHz": 0.907, "highest_NQR_line_MHz": 0.486}, "P1": {"Vzz_1e21_V_per_m2": -5.15, "asymmetry": 0.92}, "P2": {"Vzz_1e21_V_per_m2": -4.82, "asymmetry": 0.77}, "P3": {"Vzz_1e21_V_per_m2": -4.37, "asymmetry": 0.4}}}, "ground_state": {"method": "r²SCAN", "program": "dft", "energy_above_hull_meV_per_atom": 75, "magnetic_order": "none"}, "notes_on_the_results": {"notes": ["By Löwdin's projections, B's p orbital along the axis of Vzz holds 0.95 electrons, and the two across it 0.82 each on average. These counts move charge from anions to cations, so they compare only between sites with like neighbours, and to about 0.03 electron. In our tests an imbalance of under 0.2 electron followed the gradient poorly.", "At Co1, Co2, Co3, Co4, P1, P2 and P3, a coarser mesh of k-points may change the gradient by up to a quarter, or by 0.04 × 10²¹ V/m² where it is small.", "Where the asymmetry is near 1, Vzz's sign and axis say little."]}, "run_times": {"this_property": ["r²SCAN single point with electric field gradients, 2 runs (8 atoms): 33 s (2,184 k-points) and 84 s (4,576 k-points) on 16 vCPUs (AMD EPYC).", "r²SCAN single point (8 atoms, 1,000 k-points): 16 s on 16 vCPUs (AMD EPYC).", "Together these used 35 vCPU-minutes."]}}